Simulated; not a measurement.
{"material": "amorphous In₇₉Ge₂₁ oxide", "family": "amorphous oxide semiconductors", "design": {"base": "In", "second": "Ge", "second_percent": 21, "third": null, "third_percent": 0, "fourth": null, "fourth_percent": 0}, "nominal_atomic_percent": {"Ge": 8.06, "In": 30.33, "O": 61.61}, "method": "One cell of this glass, which learned potentials quenched from the melt and DFT then relaxed. One cell's values scatter about the glass's. Springs kept the hot anions from pairing. So fast a quench leaves more disorder than a real glass has, and the composition may really crystallise or unmix. VASP then calculated the cells in r²SCAN+rVV10 at one k-point, without spin. A cell counts as relaxed if no force is over 0.15 eV/Å. A learned potential proposes how the ions follow a strain or a field, and directions in which it slides are pinned. That can leave one cell's modulus a fifth too high. The moduli are Voigt's averages, an upper bound. Neighbours are counted within 1.32 times the cation's usual distance to its three nearest anions, and their means are over the cations. The mean bond length averages each kind of bond's median. The formation energy is from the elements' crystals and molecules, whose runs had their own cutoff and k-meshes, with no correction. The electrons' responses are plain r²SCAN's. ε∞ is from our DFT code, by perturbation theory on a 3×3×3 mesh, with the cells as VASP had relaxed them. The ions' part of κ is VASP's, with Born charges from a finite field at one k-point. The spectrum is VASP's, of independent electrons on a 3×3×3 mesh, with the empty bands raised by HSE06's shift. Tauc's line is fitted where α is 30,000 to 200,000 per cm, and no gap is given where it ends well below the cells' lowest transitions. The index is at 633 nm, from our DFT code's ε∞, with that spectrum's dispersion.", "check_against_measurements": {"summary": "Against measurements on dense films and bulk glasses of oxides and oxynitrides, this method's mean error, and its root-mean-square error in a change, were: density 1% low and 5% (45 cases); Young's modulus 18% low and 21% (29 cases); index 1% high and 3% (34 cases); dielectric constant κ 3% low and 37% (76 cases); Tauc gap 13% low and 23% (31 cases, and 1 with no value). Over amorphous materials of all sorts, they were 1% high and 2% for 50 bond lengths, and 1% high and 13% for 53 coordination numbers. No formation energy or thermal conductivity was compared. Those cases had ε∞ from VASP's finite field at one k-point, so the index and κ with our DFT code's ε∞ haven't been compared with measurements.", "properties": {"density": {"bar": "met", "least_change_taken_as_resolved": "12%"}, "Young's modulus": {"bar": "missed, with an error in a change of 21% (23% among films), against a bar of 11% and 64% for predicting no change", "least_change_taken_as_resolved": "26%"}, "refractive index": {"bar": "missed, with an error in a change of 4.1% among films, against a bar of 3.5% and 19% for predicting no change", "least_change_taken_as_resolved": "7%"}, "dielectric constant κ": {"bar": "missed, with an error in a change of 37% (45% among films), against a bar of 15% and 90% for predicting no change", "least_change_taken_as_resolved": "57%"}, "mean bond length": {"bar": "missed, with an error in a change of 2.7% among films, against a bar of 2% and 22% for predicting no change", "least_change_taken_as_resolved": "4%"}, "mean coordination number": {"bar": "missed, with an error in a change of 13% (15% among films), against a bar of 10% and 69% for predicting no change", "least_change_taken_as_resolved": "17%"}}}, "atoms_in_the_cell": {"Ge": 8, "In": 30, "O": 61}, "density_g_per_cm3": 6.457, "youngs_modulus_gpa": 97.516, "mean_coordination": 5.553, "mean_bond_length_angstrom": 2.098, "formation_energy_ev_per_atom": -1.789, "static_dielectric_constant": 15.078, "refractive_index": 2.112, "bulk_modulus_gpa": 107.245, "shear_modulus_gpa": 36.158, "electronic_dielectric_constant": 4.232, "hse06_gap_between_levels_at_gamma_ev": 2.368, "failures": [], "structure_from_the_learned_potential": {"cubic_cell_side_angstrom": 10.905, "positions_angstrom": {"Ge": [[4.999, 1.216, 8.708], [3.006, 5.024, 6.72], [6.38, 8.055, 7.506], [0.603, 8.182, 8.915], [2.513, 6.689, 0.438], [3.11, 8.111, 3.018], [6.802, 3.881, 3.874], [1.186, 2.984, 4.754]], "In": [[5.452, 10.53, 2.493], [8.875, 9.89, 9.052], [8.183, 7.835, 0.553], [0.147, 9.59, 0.799], [9.412, 1.633, 3.906], [10.468, 5.551, 9.941], [4.764, 5.706, 9.278], [3.16, 8.126, 6.243], [2.658, 0.822, 0.792], [3.638, 4.717, 3.297], [1.909, 10.643, 4.153], [7.344, 3.881, 9.547], [6.125, 5.075, 6.396], [5.191, 9.064, 10.536], [6.582, 10.331, 5.595], [4.442, 1.949, 5.603], [2.212, 2.797, 8.849], [10.39, 4.124, 7.01], [2.445, 10.427, 8.23], [1.243, 3.553, 1.612], [0.554, 6.445, 4.599], [9.244, 9.436, 3.663], [8.663, 4.576, 1.369], [7.915, 0.787, 0.651], [4.95, 2.923, 0.848], [9.331, 7.387, 6.658], [7.651, 1.934, 7.122], [6.415, 7.266, 3.23], [10.342, 1.881, 9.753], [10.542, 0.314, 6.64]], "O": [[5.856, 0.891, 6.997], [5.429, 3.82, 2.801], [3.157, 2.612, 1.95], [2.955, 4.718, 8.503], [8.274, 3.378, 3.098], [10.672, 6.669, 8.122], [2.224, 8.303, 8.104], [7.367, 6.698, 6.951], [7.252, 8.913, 4.216], [1.596, 4.6, 3.814], [1.217, 6.793, 10.195], [6.129, 8.633, 1.635], [3.686, 1.856, 7.606], [1.623, 3.767, 6.424], [1.257, 2.194, 10.827], [8.451, 3.73, 7.713], [5.232, 8.75, 6.369], [10.75, 10.783, 4.598], [2.099, 7.944, 1.597], [9.194, 0.924, 8.199], [10.078, 8.005, 4.877], [4.259, 6.785, 3.303], [5.771, 4.547, 10.841], [10.561, 2.426, 5.672], [1.269, 9.62, 9.958], [8.398, 0.666, 5.581], [4.068, 4.18, 5.449], [8.57, 0.268, 2.616], [9.754, 0.148, 10.76], [3.804, 9.606, 3.538], [0.288, 2.533, 3.204], [3.892, 1.943, 10.113], [10.683, 4.882, 1.055], [4.073, 10.268, 0.884], [4.408, 6.282, 7.035], [5.788, 4.227, 8.187], [2.055, 6.337, 6.062], [7.762, 6.345, 1.96], [10.471, 9.263, 7.671], [6.553, 3.094, 5.433], [5.463, 0.651, 4.309], [7.364, 9.689, 10.52], [2.743, 5.153, 1.25], [6.106, 1.298, 1.397], [0.153, 3.752, 8.956], [4.456, 10.416, 8.946], [9.71, 8.503, 1.886], [1.346, 10.734, 2.086], [2.526, 10.161, 6.125], [4.001, 7.156, 10.605], [9.887, 8.272, 10.087], [6.714, 5.556, 4.446], [8.656, 2.796, 0.043], [5.966, 7.619, 9.135], [1.867, 8.102, 4.249], [2.487, 1.773, 4.682], [9.925, 5.492, 5.608], [1.017, 1.089, 8.195], [6.591, 1.736, 9.32], [7.68, 9.263, 7.361], [8.44, 5.63, 10.345]]}}, "structure_relaxed_by_dft": {"cubic_cell_side_angstrom": 10.875, "positions_angstrom": {"Ge": [[5.036, 1.204, 8.764], [2.994, 5.023, 6.705], [6.343, 7.976, 7.511], [0.594, 8.165, 8.877], [2.487, 6.681, 0.411], [3.077, 8.068, 3.007], [6.823, 3.91, 3.848], [1.155, 2.996, 4.734]], "In": [[5.54, 10.425, 2.596], [8.838, 9.874, 8.986], [8.117, 7.773, 0.509], [0.113, 9.6, 0.789], [9.41, 1.614, 3.837], [10.408, 5.565, 9.908], [4.757, 5.649, 9.284], [3.136, 8.121, 6.215], [2.68, 0.821, 0.832], [3.618, 4.638, 3.245], [1.918, 10.616, 4.133], [7.326, 3.841, 9.526], [6.093, 5.027, 6.398], [5.161, 9.028, 10.522], [6.529, 10.312, 5.667], [4.385, 1.951, 5.649], [2.214, 2.788, 8.851], [10.404, 4.191, 7.013], [2.461, 10.413, 8.23], [1.23, 3.554, 1.577], [0.516, 6.452, 4.536], [9.153, 9.429, 3.605], [8.65, 4.563, 1.362], [7.83, 0.787, 0.569], [5.016, 2.843, 0.861], [9.288, 7.373, 6.63], [7.751, 2.005, 6.927], [6.363, 7.216, 3.193], [10.311, 1.881, 9.702], [10.573, 0.308, 6.6]], "O": [[5.97, 0.963, 7.13], [5.47, 3.87, 2.756], [3.176, 2.645, 1.979], [2.943, 4.706, 8.496], [8.307, 3.389, 3.108], [10.644, 6.617, 8.05], [2.222, 8.281, 8.077], [7.343, 6.63, 6.948], [7.048, 9.055, 4.031], [1.575, 4.607, 3.801], [1.195, 6.789, 10.135], [6.113, 8.508, 1.55], [3.679, 1.779, 7.632], [1.621, 3.761, 6.42], [1.249, 2.162, 10.815], [8.454, 3.759, 7.706], [5.203, 8.724, 6.388], [10.73, 10.747, 4.568], [2.078, 7.94, 1.57], [9.162, 0.939, 8.112], [9.93, 7.98, 4.806], [4.207, 6.724, 3.293], [5.763, 4.524, 10.83], [10.494, 2.45, 5.654], [1.269, 9.608, 9.937], [8.354, 0.619, 5.468], [4.068, 4.157, 5.451], [8.643, 0.267, 2.495], [9.704, 0.148, 10.669], [3.818, 9.533, 3.556], [0.298, 2.524, 3.164], [3.872, 1.933, 10.12], [10.658, 4.912, 1.05], [4.159, 10.302, 0.941], [4.414, 6.263, 7.054], [5.746, 4.115, 8.169], [2.058, 6.331, 6.002], [7.785, 6.31, 2.006], [10.45, 9.233, 7.611], [6.571, 3.097, 5.397], [5.359, 0.631, 4.416], [7.321, 9.675, 10.449], [2.713, 5.14, 1.208], [6.168, 1.308, 1.624], [0.166, 3.757, 8.957], [4.471, 10.364, 8.945], [9.648, 8.471, 1.832], [1.356, 10.694, 2.083], [2.501, 10.152, 6.116], [3.976, 7.147, 10.548], [9.844, 8.23, 9.995], [6.697, 5.573, 4.464], [8.665, 2.806, 0.046], [5.998, 7.548, 9.157], [1.799, 8.109, 4.212], [2.452, 1.776, 4.695], [9.888, 5.479, 5.555], [1.013, 1.096, 8.171], [6.529, 1.71, 9.618], [7.661, 9.18, 7.307], [8.38, 5.645, 10.31]]}}, "run_times": ["r²SCAN response to a field in our DFT code, 4 runs (99 atoms): 28 to 30 s each on one H100."]}